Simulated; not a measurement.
{"formula": "Rb2Pd3S4", "space_group": "Fddd", "property": "band gap under pressure", "method": {"name": "r²SCAN, from cells of slightly less and more volume with the shape and atoms relaxed, at 0 K", "program": "dft", "known_error": "In our tests of r²SCAN on nine mostly stiff crystals without moments, the gap's dE/d ln V was on average 1.0 eV from the measured one and its dE/dP 7 meV per GPa, though a soft crystal's error per GPa can be many times that."}, "notes": ["The remaining notes are on the crystal's structure and ground state.", "The gap in r²SCAN is typically 20 to 30% too narrow, by our tests."], "caution": "Some of these results are doubtful; see the notes after them.", "structure": {"origin_choice": 2, "cell": {"a": 6.156, "b": 10.805, "c": 27.037}, "sites": [["Rb", "16g", 0.125, 0.125, 0.5459], ["Pd", "8a", 0.125, 0.125, 0.125], ["Pd", "16g", 0.125, 0.125, 0.3745], ["S", "32h", 0.1215, 0.2909, 0.0682]], "relaxed_in": "r²SCAN", "starting_structure": "a calculated one from the Materials Project"}, "values": {"gap_slope_with_pressure_meV_per_GPa": -6.2, "gap_slope_with_log_volume_eV": 0.14, "least_direct_gap_slope_with_log_volume_eV": 0.36, "hydrostatic_bulk_modulus_GPa": 22.8}, "ground_state": {"method": "r²SCAN", "program": "dft", "energy_above_hull_meV_per_atom": 0, "band_gap_eV": 1.47, "magnetic_order": "none"}, "notes_on_the_results": {"notes": ["With 2% less and more volume (steps of 0.02 in ln V), and the shape and atoms relaxed, the pressure changes by +0.49 and −0.42 GPa, which is a bulk modulus of 22.8 GPa. Each 1% of volume changes a by 0.11%, b by 0.18% and c by 0.71%.", "The r²SCAN gap changes by −3 meV when squeezed and by +3 meV when stretched, so dE/d ln V is 0.14 eV and dE/dP is −6.2 meV per GPa.", "The least direct gap changes by −7 meV when squeezed and by +7 meV when stretched, so its dE/d ln V is 0.36 eV and its dE/dP is −15.6 meV per GPa.", "A slope of under 1 eV in the volume is within the method's error, so even its sign is unsure."]}, "run_times": {"this_property": ["r²SCAN relaxation in a fixed cell, 6 runs (18 atoms, 96 k-points): from 12 s (2 steps) to 23 s (3 steps) on 16 vCPUs, summing to 95 s.", "r²SCAN single point with band energies, 3 runs (18 atoms, 30 k-points, bands at 25 k-points): 6 to 10 s each on 16 vCPUs (AMD EPYC), summing to 22 s.", "Together these used 31 vCPU-minutes."]}}